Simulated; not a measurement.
{"formula": "GdTi6Sn4", "space_group": "R-3m", "property": "surface energy and work function", "of": {"face": "(1 0 -1 1)", "terminations": ["Gd, with TiSn at 0.60 Å beneath it as cut", "TiSn, with Sn at 1.03 Å beneath it as cut"]}, "method": {"name": "r²SCAN on a slab", "program": "dft", "known_error": "In our r²SCAN tests on four faces of Fe and Ni, work functions were 0.25 to 1.0 eV too low, and Fe's mean surface energy matched measurement; other magnets' are untested."}, "notes": ["The slab was started in the crystal's magnetic order, and no other was tried at the face.", "The surface stress is rough: in our test on one face of a metal, it went from 0.8 to 1.9 N/m with the mesh and the thickness.", "The moments are sizes, for each element's outermost atoms, however deep those lie. Each is within a sphere whose radius is about 0.4 of its atom's shortest bond, so a change in that bond at the face changes the value by that alone.", "The cut breaks 17.6 Ti–Sn (2.87 to 2.96 Å), 8.8 Gd–Sn (2.96 to 3.36 Å), 8.8 Ti–Ti (3.01 Å) and 2.2 Sn–Sn (3.36 Å) bonds per nm², for the two new faces together.", "The slab's two sides differ, so its energy and stress are their means, and any pair of numbers is in the order of the terminations.", "The slab is bare and stoichiometric. A learned potential (PET-OMat, with Tb for Gd) chose its cut and starting positions, from which r²SCAN relaxed it, with its middle held. A reconstruction may have been missed, and no other thickness was tried.", "The values leave out spin–orbit coupling.", "The remaining notes are on the crystal's structure and ground state.", "r²SCAN can give a metal moments that are too large, or that the real one lacks, and can choose the wrong order."], "caution": "The crystal's structure or ground state is in some doubt; see the notes after the results.", "structure": {"cell": {"a": 5.816, "c": 22.916}, "sites": [["Gd", "3a", 0, 0, 0], ["Ti", "18h", 0.1606, 0.8394, 0.4379], ["Sn", "6c", 0, 0, 0.1292], ["Sn", "6c", 0, 0, 0.3319]], "relaxed_in": "r²SCAN", "starting_structure": "a calculated one from the Open Quantum Materials Database", "slab": {"atoms": 33, "thickness_A": 14.8, "surface_cell": {"a": 5.82, "b": 8.34, "gamma": 110.4}}}, "values": {"mean_surface_energy_J_per_m2": 1.46, "work_function_eV": [3.07, 4.19], "mean_tensile_surface_stress_averaged_over_directions_N_per_m": 1.3, "outer_atoms_move_out_from_slab_middle_A": [{"Gd": -0.28}, {"Sn": 0.01, "Ti": -0.21}], "moment_within_spheres_of_topmost_atoms_μB": [{"Gd": 7.19, "Ti": 1.32}, {"Gd": 7.12, "Ti": 1.36}], "their_moment_within_spheres_in_the_crystal_μB": [{"Gd": 7.15, "Ti": 0.9}, {"Gd": 7.15, "Ti": 0.9}]}, "ground_state": {"method": "r²SCAN", "program": "dft", "energy_above_hull_meV_per_atom": 0, "magnetic_order": "ferrimagnetic", "kind_of_order_is_decided_in_this_method": false}, "notes_on_the_results": {"notes": ["Another cut of this face gives 1.45 J/m².", "The remaining notes are on the crystal's structure and ground state.", "The magnetic order is undecided, since the lowest states are too close to rank with confidence."]}, "run_times": {"this_property": ["The learned potential PET-OMat, first guess at the structure, which DFT may not use (11 atoms): 8 s on 4 vCPUs (AMD EPYC).", "The learned potential PET-OMat, screening and relaxations of candidate slabs, 4 runs (at most 96 atoms): from 42 s (1 face) to 2.3 min (12 faces) on 16 vCPUs, summing to 4.7 min.", "r²SCAN relaxation in a fixed cell, 5 runs (spin-polarised, cell with vacuum): from 35 s (22 atoms, 49 k-points, 4 steps) to 9.3 min (66 atoms, 21 k-points, 7 steps) on 16 vCPUs (AMD EPYC), summing to 21 min.", "r²SCAN single point, 9 runs (spin-polarised): from 46 s (22 atoms, 100 k-points, cell with vacuum) to 7.3 min (66 atoms, 40 k-points, cell with vacuum) on 16 vCPUs (AMD EPYC), summing to 25 min.", "Together these used 13 vCPU-hours.", "These runs were for 5 cuts of its faces together."]}}